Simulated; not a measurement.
{"formula": "Cu7Au4Ge", "space_group": "P-1", "property": "plasma frequency and Fermi velocity", "method": {"name": "r²SCAN", "program": "The DFT code and BoltzTraP2 26.3.1", "known_error": "In our tests on 28 metals, its plasma frequencies missed the measured ones by 13% in the median and were mostly too high, most of all in the magnets Fe and FeSn, at 1.7 and 2.6 times the measured."}, "notes": ["BoltzTraP2 interpolated the bands from 5186 irreducible k-points. The sums over the Fermi surface are at 300 K, without spin–orbit coupling. The plasma frequency is Drude's, unscreened. All electrons are taken to have one mean free path λ, which isn't calculated. Correlations that make electrons heavier are left out."], "structure": {"cell": {"a": 4.292, "b": 4.854, "c": 8.707, "alpha": 102.06, "beta": 98.47, "gamma": 97.06}, "sites": [["Cu", "1a", 0, 0, 0], ["Cu", "2i", 0.2243, 0.8622, 0.4745], ["Cu", "2i", 0.3308, 0.4293, 0.5951], ["Cu", "2i", 0.4704, 0.6622, 0.9005], ["Au", "2i", 0.0879, 0.2911, 0.2969], ["Au", "2i", 0.5005, 0.1139, 0.7836], ["Ge", "1c", 0, 0.5, 0]], "relaxed_in": "r²SCAN", "starting_structure": "a calculated one from the Alexandria database"}, "values": {"plasma_frequency_eV": 5.55, "rms_fermi_velocity_1e5_m_per_s": 7.43, "resistivity_times_mean_free_path_1e-16_ohm_m2": 12.5, "lowest_plasma_frequency_eV": 5.03, "highest_plasma_frequency_eV": 6.14, "resistivity_times_mean_free_path_along_best_axis_1e-16_ohm_m2": 10.7, "resistivity_times_mean_free_path_along_worst_axis_1e-16_ohm_m2": 14.7}, "ground_state": {"method": "r²SCAN", "program": "dft", "energy_above_hull_meV_per_atom": 91, "magnetic_order": "none"}, "notes_on_the_results": {"notes": ["The plasma frequency is 6.14 eV at 16° from the normal to the bc plane, 5.43 at 6° from [011] and 5.03 at 24° from b, with a root mean square of 5.55. On their own k-mesh, these sums have 0.31 states per eV and atom at the Fermi level.", "The resistivity times λ is 10.7 × 10⁻¹⁶ Ω m² at 16° from the normal to the bc plane, 12.7 at 6° from [011] and 14.7 at 24° from b, with a harmonic mean of 12.5."]}, "run_times": {"this_property": ["r²SCAN single point with band energies, 15 runs (12 atoms, 288 k-points): from 20 s (bands at 320 k-points) to 90 s (bands at 741 k-points) on 16 vCPUs, summing to 12 min.", "BoltzTraP2, band interpolation and Boltzmann transport, 3 runs (12 atoms, 7 bands): from 12 s (650 irreducible k-points) to 27 s (1,802 irreducible k-points) on 4 vCPUs (AMD EPYC), summing to 52 s.", "BoltzTraP2, band interpolation and Boltzmann transport (12 atoms, 7 bands, 5,186 irreducible k-points): 62 s on 32 vCPUs (AMD EPYC).", "Together these used 3.7 vCPU-hours."]}}